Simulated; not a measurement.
{"formula": "CN", "space_group": "Pnnm", "property": "orbital make-up of the electronic states", "method": {"name": "r²SCAN, with Löwdin's projections of the states", "program": "our DFT code", "known_error": "In our tests on 61 crystals, our DFT code and VASP agreed within 0.05 eV on a centre and 1 point on a share nine times in ten, but another choice of orbitals often changes a share by 10 to 60% of itself, and typically moves a centre by 0.1 eV, or by 0.3 for an early metal's d and 0.7 for a metal's p."}, "notes": ["Our DFT code projects the states on free atoms' orbitals, made orthogonal by Löwdin's method, and our own script averages over energy, so counts and shares are approximate.", "A shell's centre is the mean energy of the middle 80% of its filled states, over all its element's atoms, and its marks are the means around their 10% and 90% points. Its count includes its share of the bonds, so a formally empty shell has one too.", "Energies are from the valence-band top, and states are counted down to −12 eV. A shell may have gaps between its marks, so its centre is a mean and needn't be a level. Weight in a distant band can pull a mark far out, and the centre too.", "The shares of the highest filled and the lowest empty state are means over any states that are degenerate with them. Those within 0.3 eV can differ, since a flatter band nearby can outweigh that state.", "The remaining notes are on the crystal's structure and ground state.", "The gap in r²SCAN is typically 20 to 30% too narrow, by our tests."], "caution": "Some of these results are doubtful; see the notes after them.", "values": {"filled_shells": {"C 2p": {"electrons_per_atom": 1.8, "centre_eV": -8.59, "lower_mark_eV": -11.2, "upper_mark_eV": -4.2}, "N 2p": {"electrons_per_atom": 3.3, "centre_eV": -5.7, "lower_mark_eV": -10.7, "upper_mark_eV": -1.7}}, "shares_within_0.3_eV_of_the_valence_band_top_percent": {"N 2p": 64, "C 2p": 27, "the rest": 9}, "shares_within_0.3_eV_of_the_conduction_band_bottom_percent": {"C 2p": 51, "N 2p": 3, "the rest": 46}, "shares_of_the_highest_filled_state_percent": {"N 2p": 65, "C 2p": 26, "the rest": 10}, "shares_of_the_lowest_empty_state_percent": {"C 2p": 54, "N 2p": 1, "the rest": 45}}, "structure": {"cell": {"a": 3.933, "b": 5.293, "c": 2.363}, "sites": [["C", "4g", 0.0493, 0.1458, 0], ["N", "4g", 0.2572, 0.6917, 0]], "relaxed_in": "r²SCAN", "starting_structure": "a calculated one from the Materials Cloud three-dimensional crystals database, as copied in the data set Massive Atomic Diversity"}, "ground_state": {"method": "r²SCAN", "program": "our DFT code", "energy_above_hull_meV_per_atom": 404, "magnetic_order": "none"}, "notes_on_the_results": {"notes": ["What a shell has below the lowest energy that is counted, as in the 2s bands of N, O and F, is left out, so its count can be short. That limit may run through a band here, so the marks and centres of C 2p and N 2p may depend on it.", "The rest of the states lies in shells that aren't named, such as most elements' outer s, or in no orbital, as between the atoms. At the conduction-band bottom it is so large that the named shells are a poor description."]}, "run_times": {"this_property": ["Our DFT code, r²SCAN single point with density of states (8 atoms, 385 k-points, 3,542-point k-mesh for the density of states): 3 s on 16 vCPUs (AMD EPYC)."]}}